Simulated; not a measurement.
{"formula": "ScFe2Ge2", "space_group": "Pbcm", "property": "effective masses", "method": {"name": "r²SCAN without spin–orbit coupling or phonons, as the bare bands' conductivity masses, averaged over each edge's carriers at 300 K", "program": "The DFT code and BoltzTraP2 26.3.1", "known_error": "We have no test on magnets, whose masses depend strongly on the functional."}, "notes": ["A carrier's mass is the harmonic mean over directions.", "The distance to the next band is the least at one k-point, among the states within 0.1 eV of the edge.", "The moments are held in their order, which a real crystal may have lost at 300 K. Another order, even of nearly the same energy, can halve or double a heavy mass.", "Coordinates of k are in the reciprocal axes of the conventional cell.", "The remaining notes are on the crystal's structure and ground state.", "r²SCAN puts the magnetic metals Cr, Fe and Co too low in energy beside many of their compounds, so one that has been made can seem unstable, most of all where that element is among its competing phases.", "r²SCAN can choose the wrong magnetic order, or give one to a crystal that really has none."], "caution": "Some of these results are doubtful; see the notes after them.", "structure": {"cell": {"a": 7.666, "b": 7.253, "c": 5.211}, "sites": [["Sc", "4d", 0.2451, 0.0939, 0.25], ["Fe", "4c", 0.6158, 0.25, 0], ["Fe", "4d", 0.1135, 0.4867, 0.25], ["Ge", "4c", 0.9505, 0.25, 0], ["Ge", "4d", 0.4134, 0.442, 0.25]], "relaxed_in": "r²SCAN", "starting_structure": "a guess, made by putting other elements into another crystal's structure, and relaxing or resizing it with learned potentials"}, "values": {"electron_mass_mₑ": 2.0, "electron_masses_by_direction_mₑ": {"along a": 1.7, "along c": 1.8, "along b": 3.0}, "electron_density_of_states_mass_mₑ": 3.8, "effective_density_of_conduction_states_at_300_K_per_cm3": 1.9e+20, "conduction_bottom_at": "near k = (0.5, 0, 0.38)", "distance_to_the_next_conduction_band_of_its_spin_eV": 0.02, "hole_mass_mₑ": 0.82, "hole_masses_by_direction_mₑ": {"along a": 0.42, "along c": 1.0, "along b": 3.2}, "hole_density_of_states_mass_mₑ": 1.6, "effective_density_of_valence_states_at_300_K_per_cm3": 5.3e+19, "valence_top_at": "near k = (0.5, 0.3, 0)", "distance_to_the_next_valence_band_of_its_spin_eV": 0.0}, "ground_state": {"method": "r²SCAN", "program": "dft", "energy_above_hull_meV_per_atom": 42, "magnetic_order": "antiferromagnetic"}, "notes_on_the_results": {"notes": ["HSE06 leaves no gap, so the real crystal may be a semimetal without these band edges.", "The remaining notes are on the crystal's structure and ground state.", "Another structure of this formula, one built by analogy with a form of YFe₂Ge₂, in space group I4/mmm, lies 22 meV per atom below the crystal.", "Calculated moments can open a gap as narrow as this crystal's in one that is really a metal, as r²SCAN's do in TaSe₂, though a real gap may also be wider."]}, "run_times": {"this_property": ["r²SCAN single point with band energies, 7 runs (20 atoms, 175 k-points, spin-polarised): from 41 s (bands at 2 k-points) to 3.2 min (bands at 274 k-points) on 16 vCPUs, summing to 14 min.", "BoltzTraP2, band interpolation and Boltzmann transport (20 atoms, 16 bands, 718 irreducible k-points): 25 s on 4 vCPUs (AMD EPYC).", "Together these used 3.7 vCPU-hours."]}}